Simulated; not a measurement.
{"formula": "Mn4FeZnN2", "space_group": "P-6m2", "property": "altermagnetism and spin splitting", "method": {"name": "r²SCAN", "program": "dft", "known_error": "Its classing of a given order agreed with a second analysis for all 137 antiferromagnets in our tests, so it is as sure as the calculated order and structure."}, "notes": ["The remaining notes are on the crystal's structure and ground state.", "r²SCAN can give a metal moments that are too large, or that the real one lacks, and can choose the wrong order.", "r²SCAN's large moments on Mn made several metals' volumes over 5% too large in our tests.", "r²SCAN puts the magnetic metals Cr, Fe and Co too low in energy beside many of their compounds, so this crystal's energy above the hull may be too high."], "caution": "The crystal's structure or ground state is in some doubt; see the notes after the results.", "values": {"is_altermagnet": false, "largest_spin_moment_within_a_sphere_μB": 3.04}, "structure": {"cell": {"a": 2.84, "c": 13.019}, "sites": [["Mn", "2g", 0, 0, 0.3356], ["Mn", "2h", "1/3", "2/3", 0.1567], ["Fe", "1a", 0, 0, 0], ["Zn", "1d", "1/3", "2/3", 0.5], ["N", "2i", "2/3", "1/3", 0.2457]], "relaxed_in": "r²SCAN", "starting_structure": "a calculated one from the Open Quantum Materials Database"}, "ground_state": {"method": "r²SCAN", "program": "dft", "energy_above_hull_meV_per_atom": 118, "magnetic_order": "antiferromagnetic"}, "notes_on_the_results": {"notes": ["In the calculated order, spins are opposed in 1/3 of the Fe–Mn2 pairs at 2.62 Å and in 2/3 of the Fe–Fe pairs at 2.84 Å. An element's sites are numbered as they come in the structure. The real crystal's pattern can be another.", "It isn't an altermagnet, since a translation takes one spin's atoms to the other's, which makes the two spins' bands the same at every k-point. None of the orders that were searched is one.", "The remaining notes are on the crystal's structure and ground state.", "In its magnetic order, a distortion shifts atoms by up to 0.06 Å, which is averaged out in the structure that is given."]}}